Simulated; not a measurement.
{"series": "a molecule that passivates one dangling bond and frees an H atom (at H113, a dangling bond on Si, backed by three O) in a stack of SiO₂ on strained Si₀.₅Ge₀.₅(001), by the molecule", "what_changes": "the molecule", "about": "These values are gathered from the members' own records, and the series may have further members that aren't given here. A pair of members is compared in the methods that have both. The methods disagree on it if two put it in opposite orders, each by more than any stated margin, and it's otherwise too close to tell if one is within that margin. Signs are counted likewise. A percentage is null where the mean size is within the margin. Agreement between methods doesn't show that they're right.", "quantities": [{"quantity": "the barrier from the start, in eV", "methods_and_checks": ["Plane-wave PAW DFT, with waves that fade out about a cutoff of 510 eV and end at 561, the one k-point (¼, ¼, ¼) and 0.01 eV of Gaussian smearing. A learned potential proposed each route, and r²SCAN and HSE06 each relaxed its ends and its elastic band, unless a member's note says otherwise. The other hybrids are single points on HSE06's path, and the other functionals on r²SCAN's. Each member has its own lowest route, so the partner atoms can differ, as well as what the series changes. A route has a start and an end. Each is this route's own local minimum, with the reactants or the products side by side, and their lowest form can lie well under it. A site alone was relaxed once from the clean stack's structure, with no search for lower forms. Against 10 measured activation energies of H₂'s reaction with dangling bonds and of the H's loss, with zero-point terms, HSE06 was 0.35 eV off on average (16% of their size). That missed our marks, but beat predicting no change between like cases. The others' mean misses were: HISS 0.36 eV (17%), r²SCAN 0.39 eV (18%). At the Si and Ge of a channel, its barriers counted from H₂ in the gas were on average 0.33 eV too low (21%), and its energies to free an H atom 0.48 eV too high (18%). Some of the measured barriers count from H₂ dissolved in the oxide, which could move that first error by 0.1 eV (6%) either way. Those are all in Si, SiGe, SiC or SiO₂, and no other material's, passivant's or step's energy was checked. On SiO₂ on strained Si₀.₅Ge₀.₅(001): The disorder of so small a cell leaves a built-in field of about 0.5 V/nm in the film, in HSE06, which shifts its levels with depth."], "members": [{"member": "HCl", "note": "In HSE06 and r²SCAN the program warned that an end may lie above its minimum, which would make the barrier from it too low.", "HSE06": 0.4, "HISS": 0.52, "LC-ωPBE": 0.66, "r²SCAN": 0.36, "r²SCAN+rVV10": 0.37, "RPBE": 0.28}, {"member": "HF", "note": "In HSE06 and r²SCAN the H that is given off ends bonded to Si1, and not as a free atom. In r²SCAN the path passes a well of at least 0.31 eV, so it is more than one step, and only one of its tops was climbed.", "HSE06": 1.09, "HISS": 1.21, "LC-ωPBE": 1.09, "r²SCAN": 1.0, "r²SCAN+rVV10": 1.01, "RPBE": 0.92}, {"member": "H₂", "HSE06": 0.46, "HISS": 0.48, "LC-ωPBE": 0.52, "r²SCAN": 0.46, "r²SCAN+rVV10": 0.47, "RPBE": 0.55}, {"member": "H₂O", "note": "In HSE06 and r²SCAN the program warned that an end may lie above its minimum, which would make the barrier from it too low. In HSE06 the path passes a well of at least 0.50 eV, so it is more than one step, and only one of its tops was climbed. In HSE06 the path dips at least 0.38 eV under its start on that side of the top, so the barrier from that dip is higher. In HSE06 the path dips at least 0.07 eV under its end on that side of the top, so the barrier from that dip is higher. In r²SCAN the path dips at least 0.08 eV under its start on that side of the top, so the barrier from that dip is higher.", "HSE06": 0.53, "HISS": 0.59, "LC-ωPBE": 0.7, "r²SCAN": 0.45, "r²SCAN+rVV10": 0.42, "RPBE": 0.64}, {"member": "H₂S", "note": "In r²SCAN the program warned that an end may lie above its minimum, which would make the barrier from it too low.", "HSE06": 0.19, "HISS": 0.21, "LC-ωPBE": 0.28, "r²SCAN": 0.15, "r²SCAN+rVV10": 0.15, "RPBE": 0.31}], "agreement": {"margin": 0.05, "all methods": {"on_each_member's_sign": {"agree": 5, "disagree": 0}, "on_each_pair's_order": {"agree": 6, "disagree": 1, "too_close_to_tell": 3}}, "HISS against HSE06": {"on_each_member's_sign": {"agree": 5, "disagree": 0}, "on_each_pair's_order": {"agree": 9, "disagree": 0, "too_close_to_tell": 1}, "mean_difference": 0.068, "mean_absolute_difference_as_percent_of_the_mean_size": 12.7, "mean_absolute_difference_in_changes_between_members_as_percent_of_their_mean_size": 15.5}, "LC-ωPBE against HSE06": {"on_each_member's_sign": {"agree": 5, "disagree": 0}, "on_each_pair's_order": {"agree": 8, "disagree": 1, "too_close_to_tell": 1}, "mean_difference": 0.116, "mean_absolute_difference_as_percent_of_the_mean_size": 21.7, "mean_absolute_difference_in_changes_between_members_as_percent_of_their_mean_size": 32.6}, "r²SCAN against HSE06": {"on_each_member's_sign": {"agree": 5, "disagree": 0}, "on_each_pair's_order": {"agree": 9, "disagree": 0, "too_close_to_tell": 1}, "mean_difference": -0.05, "mean_absolute_difference_as_percent_of_the_mean_size": 9.4, "mean_absolute_difference_in_changes_between_members_as_percent_of_their_mean_size": 11.4}, "r²SCAN+rVV10 against HSE06": {"on_each_member's_sign": {"agree": 5, "disagree": 0}, "on_each_pair's_order": {"agree": 8, "disagree": 0, "too_close_to_tell": 2}, "mean_difference": -0.05, "mean_absolute_difference_as_percent_of_the_mean_size": 10.1, "mean_absolute_difference_in_changes_between_members_as_percent_of_their_mean_size": 15.0}, "RPBE against HSE06": {"on_each_member's_sign": {"agree": 5, "disagree": 0}, "on_each_pair's_order": {"agree": 9, "disagree": 0, "too_close_to_tell": 1}, "mean_difference": 0.006, "mean_absolute_difference_as_percent_of_the_mean_size": 22.8, "mean_absolute_difference_in_changes_between_members_as_percent_of_their_mean_size": 42.0}}}, {"quantity": "the reverse barrier, in eV", "methods_and_checks": ["Plane-wave PAW DFT, with waves that fade out about a cutoff of 510 eV and end at 561, the one k-point (¼, ¼, ¼) and 0.01 eV of Gaussian smearing. A learned potential proposed each route, and r²SCAN and HSE06 each relaxed its ends and its elastic band, unless a member's note says otherwise. The other hybrids are single points on HSE06's path, and the other functionals on r²SCAN's. Each member has its own lowest route, so the partner atoms can differ, as well as what the series changes. A route has a start and an end. Each is this route's own local minimum, with the reactants or the products side by side, and their lowest form can lie well under it. A site alone was relaxed once from the clean stack's structure, with no search for lower forms. Against 10 measured activation energies of H₂'s reaction with dangling bonds and of the H's loss, with zero-point terms, HSE06 was 0.35 eV off on average (16% of their size). That missed our marks, but beat predicting no change between like cases. The others' mean misses were: HISS 0.36 eV (17%), r²SCAN 0.39 eV (18%). At the Si and Ge of a channel, its barriers counted from H₂ in the gas were on average 0.33 eV too low (21%), and its energies to free an H atom 0.48 eV too high (18%). Some of the measured barriers count from H₂ dissolved in the oxide, which could move that first error by 0.1 eV (6%) either way. Those are all in Si, SiGe, SiC or SiO₂, and no other material's, passivant's or step's energy was checked. On SiO₂ on strained Si₀.₅Ge₀.₅(001): The disorder of so small a cell leaves a built-in field of about 0.5 V/nm in the film, in HSE06, which shifts its levels with depth."], "members": [{"member": "HCl", "note": "In HSE06 and r²SCAN the program warned that an end may lie above its minimum, which would make the barrier from it too low.", "HSE06": 0.78, "HISS": 0.99, "LC-ωPBE": 1.09, "r²SCAN": 0.73, "r²SCAN+rVV10": 0.74, "RPBE": 0.49}, {"member": "H₂", "HSE06": 0.16, "HISS": 0.25, "LC-ωPBE": 0.27, "r²SCAN": 0.07, "r²SCAN+rVV10": 0.08, "RPBE": 0.0}, {"member": "H₂O", "note": "In HSE06 and r²SCAN the program warned that an end may lie above its minimum, which would make the barrier from it too low. In HSE06 the path passes a well of at least 0.50 eV, so it is more than one step, and only one of its tops was climbed. In HSE06 the path dips at least 0.38 eV under its start on that side of the top, so the barrier from that dip is higher. In HSE06 the path dips at least 0.07 eV under its end on that side of the top, so the barrier from that dip is higher. In r²SCAN the path dips at least 0.08 eV under its start on that side of the top, so the barrier from that dip is higher.", "HSE06": 0.81, "HISS": 1.0, "LC-ωPBE": 1.07, "r²SCAN": 0.78, "r²SCAN+rVV10": 0.76, "RPBE": 0.63}, {"member": "H₂S", "note": "In r²SCAN the program warned that an end may lie above its minimum, which would make the barrier from it too low.", "HSE06": 0.06, "HISS": 0.16, "LC-ωPBE": 0.21, "r²SCAN": 0.04, "r²SCAN+rVV10": 0.05, "RPBE": 0.0}, {"member": "NH₃", "note": "In HSE06 and r²SCAN the step between the relaxed ends differs from its name, as Si112–N209 is bonded at both ends. In HSE06 and r²SCAN the program warned that an end may lie above its minimum, which would make the barrier from it too low. In HSE06 the path passes a well of at least 0.22 eV, so it is more than one step, and only one of its tops was climbed. In r²SCAN the path passes a well of at least 0.26 eV, so it is more than one step, and only one of its tops was climbed. In r²SCAN another route's end, with the products placed otherwise, lies 1.27 eV under this one's, so the barrier from there is that much higher.", "HSE06": 0.19, "HISS": 0.36, "LC-ωPBE": 0.38, "r²SCAN": 0.11, "r²SCAN+rVV10": 0.1, "RPBE": 0.0}], "agreement": {"margin": 0.05, "all methods": {"on_each_member's_sign": {"agree": 2, "disagree": 0, "too_close_to_tell": 3}, "on_each_pair's_order": {"agree": 6, "disagree": 0, "too_close_to_tell": 4}}, "HISS against HSE06": {"on_each_member's_sign": {"agree": 5, "disagree": 0}, "on_each_pair's_order": {"agree": 8, "disagree": 0, "too_close_to_tell": 2}, "mean_difference": 0.152, "mean_absolute_difference_as_percent_of_the_mean_size": 38.0, "mean_absolute_difference_in_changes_between_members_as_percent_of_their_mean_size": 15.6}, "LC-ωPBE against HSE06": {"on_each_member's_sign": {"agree": 5, "disagree": 0}, "on_each_pair's_order": {"agree": 8, "disagree": 0, "too_close_to_tell": 2}, "mean_difference": 0.204, "mean_absolute_difference_as_percent_of_the_mean_size": 51.0, "mean_absolute_difference_in_changes_between_members_as_percent_of_their_mean_size": 24.1}, "r²SCAN against HSE06": {"on_each_member's_sign": {"agree": 4, "disagree": 0, "too_close_to_tell": 1}, "on_each_pair's_order": {"agree": 7, "disagree": 0, "too_close_to_tell": 3}, "mean_difference": -0.054, "mean_absolute_difference_as_percent_of_the_mean_size": 13.5, "mean_absolute_difference_in_changes_between_members_as_percent_of_their_mean_size": 9.0}, "r²SCAN+rVV10 against HSE06": {"on_each_member's_sign": {"agree": 4, "disagree": 0, "too_close_to_tell": 1}, "on_each_pair's_order": {"agree": 6, "disagree": 0, "too_close_to_tell": 4}, "mean_difference": -0.054, "mean_absolute_difference_as_percent_of_the_mean_size": 13.5, "mean_absolute_difference_in_changes_between_members_as_percent_of_their_mean_size": 9.4}, "RPBE against HSE06": {"on_each_member's_sign": {"agree": 2, "disagree": 0, "too_close_to_tell": 3}, "on_each_pair's_order": {"agree": 6, "disagree": 0, "too_close_to_tell": 4}, "mean_difference": -0.176, "mean_absolute_difference_as_percent_of_the_mean_size": 44.0, "mean_absolute_difference_in_changes_between_members_as_percent_of_their_mean_size": 23.1}}}, {"quantity": "the reaction energy, in eV", "methods_and_checks": ["Plane-wave PAW DFT, with waves that fade out about a cutoff of 510 eV and end at 561, the one k-point (¼, ¼, ¼) and 0.01 eV of Gaussian smearing. A learned potential proposed each route, and r²SCAN and HSE06 each relaxed its ends and its elastic band, unless a member's note says otherwise. The other hybrids are single points on HSE06's path, and the other functionals on r²SCAN's. Each member has its own lowest route, so the partner atoms can differ, as well as what the series changes. A route has a start and an end. Each is this route's own local minimum, with the reactants or the products side by side, and their lowest form can lie well under it. A site alone was relaxed once from the clean stack's structure, with no search for lower forms. Against 10 measured activation energies of H₂'s reaction with dangling bonds and of the H's loss, with zero-point terms, HSE06 was 0.35 eV off on average (16% of their size). That missed our marks, but beat predicting no change between like cases. The others' mean misses were: HISS 0.36 eV (17%), r²SCAN 0.39 eV (18%). At the Si and Ge of a channel, its barriers counted from H₂ in the gas were on average 0.33 eV too low (21%), and its energies to free an H atom 0.48 eV too high (18%). Some of the measured barriers count from H₂ dissolved in the oxide, which could move that first error by 0.1 eV (6%) either way. Those are all in Si, SiGe, SiC or SiO₂, and no other material's, passivant's or step's energy was checked. On SiO₂ on strained Si₀.₅Ge₀.₅(001): The disorder of so small a cell leaves a built-in field of about 0.5 V/nm in the film, in HSE06, which shifts its levels with depth."], "members": [{"member": "HCl", "note": "In HSE06 and r²SCAN the program warned that an end may lie above its minimum, which would make the barrier from it too low.", "HSE06": -0.38, "HISS": -0.47, "LC-ωPBE": -0.43, "r²SCAN": -0.37, "r²SCAN+rVV10": -0.37, "RPBE": -0.21}, {"member": "H₂", "HSE06": 0.31, "HISS": 0.23, "LC-ωPBE": 0.25, "r²SCAN": 0.39, "r²SCAN+rVV10": 0.39, "RPBE": 0.55}, {"member": "H₂O", "note": "In HSE06 and r²SCAN the program warned that an end may lie above its minimum, which would make the barrier from it too low. In HSE06 the path passes a well of at least 0.50 eV, so it is more than one step, and only one of its tops was climbed. In HSE06 the path dips at least 0.38 eV under its start on that side of the top, so the barrier from that dip is higher. In HSE06 the path dips at least 0.07 eV under its end on that side of the top, so the barrier from that dip is higher. In r²SCAN the path dips at least 0.08 eV under its start on that side of the top, so the barrier from that dip is higher.", "HSE06": -0.27, "HISS": -0.41, "LC-ωPBE": -0.36, "r²SCAN": -0.33, "r²SCAN+rVV10": -0.34, "RPBE": 0.01}, {"member": "H₂S", "note": "In r²SCAN the program warned that an end may lie above its minimum, which would make the barrier from it too low.", "HSE06": 0.13, "HISS": 0.06, "LC-ωPBE": 0.07, "r²SCAN": 0.11, "r²SCAN+rVV10": 0.11, "RPBE": 0.31}], "agreement": {"margin": 0.05, "all methods": {"on_each_member's_sign": {"agree": 3, "disagree": 0, "too_close_to_tell": 1}, "on_each_pair's_order": {"agree": 5, "disagree": 0, "too_close_to_tell": 1}}, "HISS against HSE06": {"on_each_member's_sign": {"agree": 4, "disagree": 0}, "on_each_pair's_order": {"agree": 6, "disagree": 0}, "mean_difference": -0.095, "mean_absolute_difference_as_percent_of_the_mean_size": 34.9, "mean_absolute_difference_in_changes_between_members_as_percent_of_their_mean_size": 8.9}, "LC-ωPBE against HSE06": {"on_each_member's_sign": {"agree": 4, "disagree": 0}, "on_each_pair's_order": {"agree": 6, "disagree": 0}, "mean_difference": -0.065, "mean_absolute_difference_as_percent_of_the_mean_size": 23.9, "mean_absolute_difference_in_changes_between_members_as_percent_of_their_mean_size": 4.9}, "r²SCAN against HSE06": {"on_each_member's_sign": {"agree": 4, "disagree": 0}, "on_each_pair's_order": {"agree": 5, "disagree": 0, "too_close_to_tell": 1}, "mean_difference": 0.0025, "mean_absolute_difference_as_percent_of_the_mean_size": 15.6, "mean_absolute_difference_in_changes_between_members_as_percent_of_their_mean_size": 18.2}, "r²SCAN+rVV10 against HSE06": {"on_each_member's_sign": {"agree": 4, "disagree": 0}, "on_each_pair's_order": {"agree": 5, "disagree": 0, "too_close_to_tell": 1}, "mean_difference": 0.0, "mean_absolute_difference_as_percent_of_the_mean_size": 16.5, "mean_absolute_difference_in_changes_between_members_as_percent_of_their_mean_size": 19.4}, "RPBE against HSE06": {"on_each_member's_sign": {"agree": 3, "disagree": 0, "too_close_to_tell": 1}, "on_each_pair's_order": {"agree": 6, "disagree": 0}, "mean_difference": 0.218, "mean_absolute_difference_as_percent_of_the_mean_size": 79.8, "mean_absolute_difference_in_changes_between_members_as_percent_of_their_mean_size": 15.8}}}, {"quantity": "the top's height over the separated reactants, with the site neutral, any molecule in the gas and any carrier at the band edge of Si₀.₅Ge₀.₅, in eV", "methods_and_checks": ["Plane-wave PAW DFT, with waves that fade out about a cutoff of 510 eV and end at 561, the one k-point (¼, ¼, ¼) and 0.01 eV of Gaussian smearing. A learned potential proposed each route, and r²SCAN and HSE06 each relaxed its ends and its elastic band, unless a member's note says otherwise. The other hybrids are single points on HSE06's path, and the other functionals on r²SCAN's. Each member has its own lowest route, so the partner atoms can differ, as well as what the series changes. A route has a start and an end. Each is this route's own local minimum, with the reactants or the products side by side, and their lowest form can lie well under it. A site alone was relaxed once from the clean stack's structure, with no search for lower forms. Against 10 measured activation energies of H₂'s reaction with dangling bonds and of the H's loss, with zero-point terms, HSE06 was 0.35 eV off on average (16% of their size). That missed our marks, but beat predicting no change between like cases. The others' mean misses were: HISS 0.36 eV (17%), r²SCAN 0.39 eV (18%). At the Si and Ge of a channel, its barriers counted from H₂ in the gas were on average 0.33 eV too low (21%), and its energies to free an H atom 0.48 eV too high (18%). Some of the measured barriers count from H₂ dissolved in the oxide, which could move that first error by 0.1 eV (6%) either way. Those are all in Si, SiGe, SiC or SiO₂, and no other material's, passivant's or step's energy was checked. On SiO₂ on strained Si₀.₅Ge₀.₅(001): The disorder of so small a cell leaves a built-in field of about 0.5 V/nm in the film, in HSE06, which shifts its levels with depth."], "members": [{"member": "HCl", "note": "In HSE06 and r²SCAN the program warned that an end may lie above its minimum, which would make the barrier from it too low.", "HSE06": 0.51, "HISS": 0.6, "LC-ωPBE": 0.8, "r²SCAN": 0.27, "r²SCAN+rVV10": 0.03, "RPBE": 0.68}, {"member": "HF", "note": "In HSE06 and r²SCAN the H that is given off ends bonded to Si1, and not as a free atom. In r²SCAN the path passes a well of at least 0.31 eV, so it is more than one step, and only one of its tops was climbed.", "HSE06": 0.77, "HISS": 0.85, "LC-ωPBE": 0.8, "r²SCAN": 0.55, "r²SCAN+rVV10": 0.43, "RPBE": 0.86}, {"member": "H₂", "HSE06": 0.48, "HISS": 0.48, "LC-ωPBE": 0.56, "r²SCAN": 0.44, "r²SCAN+rVV10": 0.37, "RPBE": 0.65}, {"member": "H₂O", "note": "In HSE06 and r²SCAN the program warned that an end may lie above its minimum, which would make the barrier from it too low. In HSE06 the path passes a well of at least 0.50 eV, so it is more than one step, and only one of its tops was climbed. In HSE06 the path dips at least 0.38 eV under its start on that side of the top, so the barrier from that dip is higher. In HSE06 the path dips at least 0.07 eV under its end on that side of the top, so the barrier from that dip is higher. In r²SCAN the path dips at least 0.08 eV under its start on that side of the top, so the barrier from that dip is higher.", "HSE06": 0.34, "HISS": 0.38, "LC-ωPBE": 0.54, "r²SCAN": 0.12, "r²SCAN+rVV10": -0.08, "RPBE": 0.63}, {"member": "H₂S", "note": "In r²SCAN the program warned that an end may lie above its minimum, which would make the barrier from it too low.", "HSE06": 0.26, "HISS": 0.28, "LC-ωPBE": 0.42, "r²SCAN": 0.01, "r²SCAN+rVV10": -0.29, "RPBE": 0.68}, {"member": "NH₃", "note": "In HSE06 and r²SCAN the step between the relaxed ends differs from its name, as Si112–N209 is bonded at both ends. In HSE06 and r²SCAN the program warned that an end may lie above its minimum, which would make the barrier from it too low. In HSE06 the path passes a well of at least 0.22 eV, so it is more than one step, and only one of its tops was climbed. In r²SCAN the path passes a well of at least 0.26 eV, so it is more than one step, and only one of its tops was climbed. In r²SCAN another route's end, with the products placed otherwise, lies 1.27 eV under this one's, so the barrier from there is that much higher.", "HSE06": 0.17, "HISS": 0.2, "LC-ωPBE": 0.3, "r²SCAN": -0.09, "r²SCAN+rVV10": -0.32, "RPBE": 0.5}], "agreement": {"margin": 0.05, "all methods": {"on_each_member's_sign": {"agree": 2, "disagree": 3, "too_close_to_tell": 1}, "on_each_pair's_order": {"agree": 7, "disagree": 1, "too_close_to_tell": 7}}, "HISS against HSE06": {"on_each_member's_sign": {"agree": 6, "disagree": 0}, "on_each_pair's_order": {"agree": 14, "disagree": 0, "too_close_to_tell": 1}, "mean_difference": 0.0433, "mean_absolute_difference_as_percent_of_the_mean_size": 10.3, "mean_absolute_difference_in_changes_between_members_as_percent_of_their_mean_size": 16.5}, "LC-ωPBE against HSE06": {"on_each_member's_sign": {"agree": 6, "disagree": 0}, "on_each_pair's_order": {"agree": 12, "disagree": 0, "too_close_to_tell": 3}, "mean_difference": 0.148, "mean_absolute_difference_as_percent_of_the_mean_size": 35.2, "mean_absolute_difference_in_changes_between_members_as_percent_of_their_mean_size": 43.4}, "r²SCAN against HSE06": {"on_each_member's_sign": {"agree": 4, "disagree": 1, "too_close_to_tell": 1}, "on_each_pair's_order": {"agree": 14, "disagree": 0, "too_close_to_tell": 1}, "mean_difference": -0.205, "mean_absolute_difference_as_percent_of_the_mean_size": 48.6, "mean_absolute_difference_in_changes_between_members_as_percent_of_their_mean_size": 31.1}, "r²SCAN+rVV10 against HSE06": {"on_each_member's_sign": {"agree": 2, "disagree": 3, "too_close_to_tell": 1}, "on_each_pair's_order": {"agree": 13, "disagree": 0, "too_close_to_tell": 2}, "mean_difference": -0.398, "mean_absolute_difference_as_percent_of_the_mean_size": 94.5, "mean_absolute_difference_in_changes_between_members_as_percent_of_their_mean_size": 69.7}, "RPBE against HSE06": {"on_each_member's_sign": {"agree": 6, "disagree": 0}, "on_each_pair's_order": {"agree": 9, "disagree": 0, "too_close_to_tell": 6}, "mean_difference": 0.245, "mean_absolute_difference_as_percent_of_the_mean_size": 58.1, "mean_absolute_difference_in_changes_between_members_as_percent_of_their_mean_size": 57.8}}}, {"quantity": "the reaction energy between the separated reactants and products, in eV", "methods_and_checks": ["Plane-wave PAW DFT, with waves that fade out about a cutoff of 510 eV and end at 561, the one k-point (¼, ¼, ¼) and 0.01 eV of Gaussian smearing. A learned potential proposed each route, and r²SCAN and HSE06 each relaxed its ends and its elastic band, unless a member's note says otherwise. The other hybrids are single points on HSE06's path, and the other functionals on r²SCAN's. Each member has its own lowest route, so the partner atoms can differ, as well as what the series changes. A route has a start and an end. Each is this route's own local minimum, with the reactants or the products side by side, and their lowest form can lie well under it. A site alone was relaxed once from the clean stack's structure, with no search for lower forms. Against 10 measured activation energies of H₂'s reaction with dangling bonds and of the H's loss, with zero-point terms, HSE06 was 0.35 eV off on average (16% of their size). That missed our marks, but beat predicting no change between like cases. The others' mean misses were: HISS 0.36 eV (17%), r²SCAN 0.39 eV (18%). At the Si and Ge of a channel, its barriers counted from H₂ in the gas were on average 0.33 eV too low (21%), and its energies to free an H atom 0.48 eV too high (18%). Some of the measured barriers count from H₂ dissolved in the oxide, which could move that first error by 0.1 eV (6%) either way. Those are all in Si, SiGe, SiC or SiO₂, and no other material's, passivant's or step's energy was checked. On SiO₂ on strained Si₀.₅Ge₀.₅(001): The disorder of so small a cell leaves a built-in field of about 0.5 V/nm in the film, in HSE06, which shifts its levels with depth."], "members": [{"member": "HCl", "note": "In HSE06 and r²SCAN the program warned that an end may lie above its minimum, which would make the barrier from it too low.", "HSE06": -0.37, "HISS": -0.46, "LC-ωPBE": -0.37, "r²SCAN": -0.43, "r²SCAN+rVV10": -0.61, "RPBE": -0.04}, {"member": "HF", "note": "In HSE06 and r²SCAN the H that is given off ends bonded to Si1, and not as a free atom. In r²SCAN the path passes a well of at least 0.31 eV, so it is more than one step, and only one of its tops was climbed.", "HSE06": -0.99, "HISS": -1.14, "LC-ωPBE": -1.07, "r²SCAN": -1.05, "r²SCAN+rVV10": -1.1, "RPBE": -0.68}, {"member": "H₂", "HSE06": 0.3, "HISS": 0.22, "LC-ωPBE": 0.26, "r²SCAN": 0.44, "r²SCAN+rVV10": 0.42, "RPBE": 0.52}], "agreement": {"margin": 0.05, "all methods": {"on_each_member's_sign": {"agree": 2, "disagree": 0, "too_close_to_tell": 1}, "on_each_pair's_order": {"agree": 3, "disagree": 0}}, "HISS against HSE06": {"on_each_member's_sign": {"agree": 3, "disagree": 0}, "on_each_pair's_order": {"agree": 3, "disagree": 0}, "mean_difference": -0.107, "mean_absolute_difference_as_percent_of_the_mean_size": 19.3, "mean_absolute_difference_in_changes_between_members_as_percent_of_their_mean_size": 5.4}, "LC-ωPBE against HSE06": {"on_each_member's_sign": {"agree": 3, "disagree": 0}, "on_each_pair's_order": {"agree": 3, "disagree": 0}, "mean_difference": -0.04, "mean_absolute_difference_as_percent_of_the_mean_size": 7.2, "mean_absolute_difference_in_changes_between_members_as_percent_of_their_mean_size": 6.2}, "r²SCAN against HSE06": {"on_each_member's_sign": {"agree": 3, "disagree": 0}, "on_each_pair's_order": {"agree": 3, "disagree": 0}, "mean_difference": 0.00667, "mean_absolute_difference_as_percent_of_the_mean_size": 15.7, "mean_absolute_difference_in_changes_between_members_as_percent_of_their_mean_size": 15.5}, "r²SCAN+rVV10 against HSE06": {"on_each_member's_sign": {"agree": 3, "disagree": 0}, "on_each_pair's_order": {"agree": 3, "disagree": 0}, "mean_difference": -0.0767, "mean_absolute_difference_as_percent_of_the_mean_size": 28.3, "mean_absolute_difference_in_changes_between_members_as_percent_of_their_mean_size": 27.9}, "RPBE against HSE06": {"on_each_member's_sign": {"agree": 2, "disagree": 0, "too_close_to_tell": 1}, "on_each_pair's_order": {"agree": 3, "disagree": 0}, "mean_difference": 0.287, "mean_absolute_difference_as_percent_of_the_mean_size": 51.8, "mean_absolute_difference_in_changes_between_members_as_percent_of_their_mean_size": 8.5}}}]}